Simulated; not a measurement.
{"formula": "BiVO4", "space_group": "Pbcn", "property": "surface energy and band edges", "of": {"face": "(0 0 1)", "termination": "O, with O at 0.22 Å and BiV at 1.09 Å beneath it as cut"}, "method": {"name": "r²SCAN on a slab, with HSE06 for the band edges that are marked so", "program": "dft", "known_error": "In our tests on ten faces, ionisation energies were on average 0.4 eV off in HSE06 and 0.8 in r²SCAN, and up to 1.1 and 1.7 too low (MgO), and seven faces' affinities 0.3 and 0.4 eV off on average, and up to 0.9 and 1.2; the surface energy is untested."}, "notes": ["The cut breaks 13.3 Bi–O (2.36 to 2.54 Å) bonds per nm², for the two new faces together.", "The slab is bare and stoichiometric. A learned potential (PET-OMat) chose its cut and starting positions, from which r²SCAN relaxed it, with its middle held. A reconstruction may have been missed.", "The remaining notes are on the crystal's structure and ground state.", "A real form can lie above another if it is made at high pressure or temperature. DFT can also misrank two forms, as r²SCAN puts rutile above anatase, and hcp Co above bcc.", "With spin–orbit coupling a gap in r²SCAN is usually too narrow, so it needn't be nearer the real one than the gap without."], "structure": {"cell": {"a": 5.023, "b": 11.979, "c": 5.307}, "sites": [["Bi", "4c", 0, 0.1148, 0.25], ["V", "4c", 0, 0.3935, 0.25], ["O", "8d", 0.1467, 0.3076, 0.0436], ["O", "8d", 0.2442, 0.0343, 0.9154]], "relaxed_in": "r²SCAN", "starting_structure": "a measured one from the Crystallography Open Database", "slab": {"atoms": 72, "thickness_A": 15.9, "surface_cell": {"a": 5.02, "b": 11.98, "gamma": 90.0}}}, "values": {"surface_energy_J_per_m2": 0.5, "ionisation_energy_eV": 7.7, "electron_affinity_eV": 4.91, "ionisation_energy_hse06_eV": 8.24, "electron_affinity_hse06_eV": 4.51, "gap_at_face_eV": 2.79, "tensile_surface_stress_averaged_over_directions_N_per_m": 0.8, "outer_atoms_move_out_from_slab_middle_A": {"O": 0.1}}, "ground_state": {"method": "r²SCAN", "program": "dft", "energy_above_hull_meV_per_atom": 8, "magnetic_order": "none"}, "notes_on_the_results": {"notes": ["The values leave out spin–orbit coupling, which takes the crystal's gap from 2.79 to 2.63 eV, and can move both band edges.", "The remaining notes are on the crystal's structure and ground state.", "The crystal lies 8 meV per atom above another structure of this formula, one from the Materials Project in space group I4_1/a.", "Without spin–orbit coupling, a wide gap in r²SCAN of an oxide of Bi is typically within about 10% of the measured edge of absorption."]}, "run_times": {"this_property": ["The learned potential PET-OMat, first guess at the structure, which DFT may not use (24 atoms): 7 s on 4 vCPUs (AMD EPYC).", "The learned potential PET-OMat, screening and relaxations of candidate slabs, 3 runs (at most 128 atoms): from 2.6 min (1 face) to 9.4 min (13 faces) on 16 vCPUs (AMD EPYC), summing to 16 min.", "r²SCAN relaxation in a fixed cell (24 atoms, 16 k-points, cell with vacuum, 5 steps): 35 s on 4 vCPUs (Intel Xeon 6975P-C).", "r²SCAN relaxation in a fixed cell, 5 runs (cell with vacuum): from 30 s (48 atoms, 16 k-points, 6 steps) to 3.3 min (120 atoms, 8 k-points, 9 steps) on 16 vCPUs (AMD EPYC), summing to 7.4 min.", "r²SCAN single point, 5 runs (24 atoms): from 14 s (9 k-points, cell with vacuum) to 22 s (16 k-points, cell with vacuum) on 4 vCPUs (AMD EPYC), summing to 85 s.", "r²SCAN single point, 7 runs (cell with vacuum): from 13 s (72 atoms, 3 k-points) to 1.8 min (120 atoms, 8 k-points) on 16 vCPUs (AMD EPYC), summing to 3.8 min.", "r²SCAN single point with band energies, 3 runs (cell with vacuum): from 35 s (48 atoms, 16 k-points, bands at 28 k-points) to 4.1 min (120 atoms, 8 k-points, bands at 18 k-points) on 16 vCPUs (AMD EPYC), summing to 5.5 min.", "r²SCAN single point with band energies, 2 runs (24 atoms, bands at 1 k-point): 15 s (24 k-points) and 16 s (36 k-points) on 4 vCPUs (AMD EPYC).", "HSE06 single point with band energies (24 atoms, 36 k-points, bands at 6 k-points): 46 s on 16 vCPUs (AMD EPYC).", "HSE06 single point (24 atoms, 9 k-points, cell with vacuum): 92 s on 16 vCPUs (AMD EPYC).", "HSE06 single point, 2 runs (cell with vacuum): 76 s (48 atoms, 6 k-points) and 1.8 min (72 atoms, 3 k-points) on 16 vCPUs (AMD EPYC).", "Together these used 10 vCPU-hours.", "These runs were for 3 cuts of its faces together."]}}